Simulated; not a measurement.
{"formula": "NaBaPdF6", "space_group": "C2", "property": "orbital make-up of the electronic states", "method": {"name": "r²SCAN, with Löwdin's projections of the states", "program": "our DFT code", "known_error": "In our tests on 61 crystals, our DFT code and VASP agreed within 0.05 eV on a centre and 1 point on a share nine times in ten, but another choice of orbitals often changes a share by 10 to 60% of itself, and typically moves a centre by 0.1 eV, or by 0.3 for an early metal's d and 0.7 for a metal's p."}, "notes": ["Our DFT code projects the states on free atoms' orbitals, made orthogonal by Löwdin's method, and our own script averages over energy, so counts and shares are approximate.", "A shell's centre is the mean energy of the middle 80% of its filled states, over all its element's atoms, and its marks are the means around their 10% and 90% points. Its count includes its share of the bonds, so a formally empty shell has one too.", "What a shell has below the lowest energy that is counted, as in the 2s bands of N, O and F, is left out, so its count can be short.", "Energies are from the valence-band top, and states are counted down to −12 eV, or −17 for Ba 5p. A shell may have gaps between its marks, so its centre is a mean and needn't be a level. Weight in a distant band can pull a mark far out, and the centre too.", "The shares of the highest filled and the lowest empty state are means over any states that are degenerate with them. Those within 0.3 eV can differ, since a flatter band nearby can outweigh that state.", "The rest of the states lies in shells that aren't named, such as most elements' outer s, or in no orbital, as between the atoms. Most metals' empty p shells aren't projected on, so their neighbours' counts and shares take in part of that weight.", "The empty d shell of Ba is projected on for the shares, and not for the counts.", "The d shell of Ba is wide enough to take in part of the neighbours' states, so its weight in the filled states can be too high.", "These states are calculated without spin–orbit coupling, which would split Ba 5p.", "The remaining notes are on the crystal's structure and ground state.", "r²SCAN can choose the wrong magnetic order, or give one to a crystal that really has none."], "caution": "The crystal's structure or ground state is in some doubt; see the notes after the results.", "values": {"filled_shells": {"Ba 5p": {"electrons_per_atom": 5.9, "centre_eV": -10.78, "lower_mark_eV": -10.8, "upper_mark_eV": -9.6}, "Pd 4d": {"electrons_per_atom": 7.9, "centre_eV": -3.08, "lower_mark_eV": -6.0, "upper_mark_eV": -0.9}, "F 2p": {"electrons_per_atom": 5.7, "centre_eV": -3.66, "lower_mark_eV": -5.5, "upper_mark_eV": -2.1}}, "shares_within_0.3_eV_of_the_valence_band_top_percent": {"Pd 4d": 49, "F 2p": 45, "Ba 5d": 1, "the rest": 4}, "shares_within_0.3_eV_of_the_conduction_band_bottom_percent": {"Pd 4d": 54, "F 2p": 39, "Ba 5d": 1, "the rest": 5}, "shares_of_the_highest_filled_state_percent": {"Pd 4d": 48, "F 2p": 46, "Ba 5d": 1, "the rest": 4}, "shares_of_the_lowest_empty_state_percent": {"Pd 4d": 55, "F 2p": 38, "Ba 5d": 2, "the rest": 6}, "other_spins_edge_below_the_valence_band_top_eV": 1.08, "other_spins_edge_above_the_conduction_band_bottom_eV": 0.47, "top_and_bottom_have_opposite_spins": false}, "structure": {"cell": {"a": 5.781, "b": 9.477, "c": 5.571, "beta": 91.39}, "sites": [["Na", "2a", 0, 0, 0], ["Ba", "2b", 0, 0.3255, 0.5], ["Pd", "2a", 0, 0.6578, 0], ["F", "4c", 0.1453, 0.8067, 0.1966], ["F", "4c", 0.1595, 0.5135, 0.1958], ["F", "4c", 0.2049, 0.1458, 0.2369]], "relaxed_in": "r²SCAN", "starting_structure": "a calculated one from the Alexandria database"}, "ground_state": {"method": "r²SCAN", "program": "our DFT code", "energy_above_hull_meV_per_atom": 44, "magnetic_order": "ferromagnetic", "kind_of_order_is_decided_in_this_method": false}, "notes_on_the_results": {"notes": ["The highest energy at which Ba 5p holds most of the states is −10.70 eV, and the next band begins 4.10 eV above that.", "The remaining notes are on the crystal's structure and ground state.", "The magnetic order is undecided, since the lowest states are too close to rank with confidence.", "The gap depends on the order: in r²SCAN and on the same k-points, another state, with opposed spins and no net moment, has a gap that is 0.08 eV wider.", "Without a U, the gap in r²SCAN of a compound with moments on an open d shell can be several times too narrow."]}, "run_times": {"this_property": ["Our DFT code, r²SCAN single point with density of states, 2 runs (9 atoms, 5×5×5 k-mesh, 1,210-point k-mesh for the density of states, spin-polarised): 66 to 73 s each on 16 vCPUs (Intel Xeon).", "Of these, the runs added for the analysis of the shells (methods run: r²SCAN) used 18 vCPU-minutes.", "Of these, the runs added for the analysis of the band edges (methods run: r²SCAN) used 19 vCPU-minutes.", "A calculation may also rest on runs that weren't added for it."]}}